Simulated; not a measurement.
{"formula": "Rb3CeSc2S6", "space_group": "C2/m", "property": "Bader charges", "method": {"name": "r²SCAN+rVV10, with Bader's analysis of the density", "program": "our DFT code", "known_error": "In our tests on over 100 crystals, our DFT code's and VASP's mean charges of an element differed by 0.01 e in the median, and by about 0.3 e at most, in perchlorates, where our DFT code's match a calculation with all the electrons."}, "notes": ["A Bader charge is not an oxidation state: in a salt it's usually smaller, and in an alloy it also counts how the atoms share the space.", "Our own script averages the atoms' charges, and gives any maximum of the density on a bond between two like atoms of a non-metal or metalloid to those atoms.", "The remaining notes are on the crystal's structure and ground state.", "r²SCAN leaves the 4f electron of trivalent Ce at the Fermi level, which can make an insulator a metal. A partly filled 4f shell has several states in r²SCAN, and a calculation can end in one that is up to 0.1 eV per atom above the lowest.", "Beside the open 4f shell of trivalent Ce, Eu or Yb, the gap in r²SCAN+rVV10 usually opens at the 4f levels, and was 4 to 8 times too narrow in our tests on five oxides.", "r²SCAN+rVV10 can choose the wrong magnetic order, or give one to a crystal that really has none."], "caution": "The crystal's structure or ground state is in some doubt; see the notes after the results.", "values": {"mean_charges_e": {"Rb": 0.79, "Ce": 1.87, "Sc": 1.9, "S": -1.34}, "mean_basin_volumes_Å3": {"Rb": 26.8, "Ce": 20.1, "Sc": 10.5, "S": 31.5}}, "structure": {"cell": {"a": 6.879, "b": 11.914, "c": 7.916, "beta": 106.89}, "sites": [["Rb", "2a", 0, 0, 0], ["Rb", "4g", 0, 0.3378, 0], ["Ce", "2d", 0, 0.5, 0.5], ["Sc", "4h", 0, 0.167, 0.5], ["S", "4i", 0.207, 0, 0.6875], ["S", "8j", 0.241, 0.3222, 0.6892]], "relaxed_in": "r²SCAN+rVV10", "starting_structure": "a calculated one from the Alexandria database"}, "ground_state": {"method": "r²SCAN+rVV10", "program": "our DFT code", "energy_above_hull_meV_per_atom": 22, "magnetic_order": "ferromagnetic", "kind_of_order_is_decided_in_this_method": false}, "notes_on_the_results": {"notes": ["The remaining notes are on the crystal's structure and ground state.", "The magnetic order is undecided, since the lowest states are too close to rank with confidence."]}, "run_times": {"this_property": ["Our DFT code, r²SCAN+rVV10 single point with Bader charges (12 atoms, 192 k-points, spin-polarised): 47 s on 16 vCPUs (AMD EPYC)."]}}